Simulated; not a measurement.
{"formula": "Y4Pd3Pt", "space_group": "Pmm2", "property": "orbital make-up of the electronic states", "method": {"name": "r²SCAN, with Löwdin's projections of the states", "program": "our DFT code", "known_error": "In our tests on 61 crystals, our DFT code and VASP agreed within 0.05 eV on a centre and 1 point on a share nine times in ten, but another choice of orbitals often changes a share by 10 to 60% of itself, and typically moves a centre by 0.1 eV, or by 0.3 for an early metal's d and 0.7 for a metal's p."}, "notes": ["Our DFT code projects the states on free atoms' orbitals, made orthogonal by Löwdin's method, and our own script averages over energy, so counts and shares are approximate.", "A shell's centre is the mean energy of the middle 80% of its filled states, over all its element's atoms, and its marks are the means around their 10% and 90% points. Its count includes its share of the bonds, so a formally empty shell has one too.", "Energies are from the Fermi level, and states are counted down to −12 eV, or −17 for Y 4d. A shell may have gaps between its marks, so its centre is a mean and needn't be a level. Weight in a distant band can pull a mark far out, and the centre too.", "Densities of states are of both spins, and are converged to about 5%, except beside narrow peaks and in dips. Those at the Fermi level are averaged over about 0.1 eV, so beside a steep edge they take in its tail.", "The rest of the states lies in shells that aren't named, such as most elements' outer s, or in no orbital, as between the atoms. Most metals' empty p shells aren't projected on, so their neighbours' counts and shares take in part of that weight.", "The d shell of Y is wide enough to take in part of the neighbours' states, so its weight in the filled states and at the Fermi level can be too high.", "These states are calculated without spin–orbit coupling, which would split Pt 5d."], "values": {"filled_shells": {"Y 4d": {"electrons_per_atom": 1.9, "centre_eV": -2.36, "lower_mark_eV": -4.4, "upper_mark_eV": -0.2}, "Pd 4d": {"electrons_per_atom": 9.3, "centre_eV": -3.39, "lower_mark_eV": -4.3, "upper_mark_eV": -2.4}, "Pt 5d": {"electrons_per_atom": 9.0, "centre_eV": -3.48, "lower_mark_eV": -4.4, "upper_mark_eV": -2.4}}, "states_at_the_fermi_level_per_eV_per_atom": 0.66, "mean_states_per_eV_per_atom_in_ranges_from_the_fermi_level": {"−1.5 to 0 eV": 0.38, "−0.3 to 0 eV": 0.67, "0 to 0.3 eV": 0.62, "0 to 1.5 eV": 0.74}, "shares_at_the_fermi_level_percent": {"Y 4d": 64, "Pd 4d": 6, "Pt 5d": 2, "the rest": 27}, "states_at_the_fermi_level_per_eV_per_atom_of_its_element": {"Y 4d": 0.84, "Pd 4d": 0.11, "Pt 5d": 0.13}}, "structure": {"cell": {"a": 3.757, "b": 4.53, "c": 10.465}, "sites": [["Y", "1a", 0, 0, 0], ["Y", "1b", 0, 0.5, 0.2718], ["Y", "1c", 0.5, 0, 0.5001], ["Y", "1d", 0.5, 0.5, 0.7774], ["Pd", "1a", 0, 0, 0.7209], ["Pd", "1b", 0, 0.5, 0.5522], ["Pd", "1c", 0.5, 0, 0.225], ["Pt", "1d", 0.5, 0.5, 0.0516]], "relaxed_in": "r²SCAN", "starting_structure": "a calculated one from the Alexandria database"}, "ground_state": {"method": "r²SCAN", "program": "our DFT code", "energy_above_hull_meV_per_atom": 2, "magnetic_order": "none"}, "notes_on_the_results": {"notes": ["Within 1.5 eV of the Fermi level the density of states, per eV and atom and averaged over about 0.1 eV, is highest (1.00) at +1.20 eV. Within 1.5 eV of the Fermi level it is lowest (0.12) at −1.25 eV."]}, "run_times": {"this_property": ["Our DFT code, r²SCAN single point with density of states (8 atoms, 320 k-points, 1,890-point k-mesh for the density of states): 53 s on 16 vCPUs (AMD EPYC)."]}}